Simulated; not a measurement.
{"formula": "C3H5N9O4", "space_group": "P2_1/m", "property": "relaxed structure and formation energy", "method": {"name": "r²SCAN+rVV10", "program": "dft", "known_error": "On molecular and organic crystals with hydrogen in our tests, none with a Hubbard U, it put 14 formation energies 0.1 eV per atom below their measured enthalpies, and made volumes 5% too small, on average. Its competing phases and elements may have used any of our builds. Put on one zero, their energies agreed within 0.13 meV per atom in nine of ten, but about one magnetic run in fifty ended in another state."}, "notes": ["The hull is built from a list of measured and predicted phases of these elements, in the same method. Most of those were relaxed by a learned potential and then loosely by DFT, which in a few left the potential's cell as it was.", "The formation energy leaves out zero-point energy, which matters with so much hydrogen, and in our tests those of compounds rich in N–H bonds lay 0.06 to 0.19 eV per atom below their measured enthalpies.", "The cohesive energy is relative to free atoms, and not to free molecules.", "An organic compound can lie far above the hull and still keep, since its bonds change only over high barriers.", "The groups are judged by their atoms' distances, and leave out bonds to metals.", "A label such as C1 counts that element's sites, in the structure's order.", "The formation energy is relative to graphite, H₂ molecules, O₂ molecules and N₂ molecules.", "Our list of phases has no other structure of this formula, so none was compared."], "caution": "Some of these results are doubtful; see the notes after them.", "values": {"formation_energy_eV_per_atom": -0.095, "energy_above_hull_meV_per_atom": 487, "cohesive_energy_eV_per_atom": 4.35, "band_gap_eV": 1.78, "gap_is_direct": false, "least_direct_gap_eV": 1.79, "density_g_per_cm3": 1.99, "volume_Å3_per_atom": 9.17, "magnetic_order": "none", "covalent_groups_of_non_metals_per_formula_unit": {"C3H3N9O3": 1, "H2O": 1}, "dimensions_of_bonding": 0, "is_polar": false, "nearest_neighbours_Å": {"H–O": 0.97, "H–N": 1.02, "O–N": 1.24, "N–N": 1.29, "C–N": 1.3}, "neighbours": {"C1 and C2": "3 N at 1.31 to 1.36 Å", "C3": "3 N (1 at 1.30, 1 at 1.32 and 1 at 1.47 Å, the nearest two 124° apart)", "H1": "1 N at 1.04 Å, facing 1 O at 1.68 Å (N–H···O 166°)", "H2": "1 N at 1.02 Å, facing 1 N at 2.05 Å (N–H···N 175°)", "H3": "1 N at 1.02 Å, facing 1 O at 2.27 Å (N–H···O 176°)", "H4": "1 O at 0.97 Å, facing 1 O at 1.92 Å (O–H···O 164°)", "H5": "1 O at 0.98 Å, facing 1 N at 1.85 Å (O–H···N 166°)", "O1, O2 and O4": "1 N at 1.24 to 1.25 Å", "O3": "2 H at 0.97 and 0.98 Å (106° apart)", "N1": "1 N at 1.35 Å and 2 C at 1.36 Å", "N2, N3, N5 and N8": "1 N at 1.29 to 1.35 Å and 1 C at 1.30 to 1.34 Å (N–N–C 104 to 117°)", "N4": "2 O at 1.24 and 1.25 Å and 1 N at 1.33 Å", "N6": "1 H at 1.04 Å, 1 C at 1.35 Å and 1 N at 1.35 Å (C–N–N 113°)", "N7": "2 H at 1.02 Å (122° apart) and 1 C at 1.32 Å", "N9": "1 O at 1.24 Å, 1 N at 1.29 Å (O–N–N 122°) and 1 C at 1.47 Å"}, "lowest_mixture_of_other_formulas": [{"formula": "C3H3O3N3", "space_group": "C2/c", "share_of_atoms": 0.476, "formation_energy_eV_per_atom": -0.711, "structure_is_from": "the Materials Project"}, {"formula": "N2", "space_group": "P4_2/mnm", "share_of_atoms": 0.286, "formation_energy_eV_per_atom": -0.047, "structure_is_from": "the Materials Project"}, {"formula": "NH4HCO3", "space_group": "Pccn", "share_of_atoms": 0.238, "formation_energy_eV_per_atom": -0.965, "structure_is_from": "the Materials Project"}], "energy_above_that_mixture_meV_per_atom": 487}, "measured": ["Measured at an unlisted temperature: a = 7.314 Å, b = 6.126 Å, c = 9.725 Å and β = 108.36° (Hu et al., ACS Applied Energy Materials, 2020; COD 4517674). The relaxed volume is 6.8% smaller. In the measured cell, the relaxed fractional coordinates put every atom but H within 0.08 Å of its measured place, and every H within 0.28 Å. A measured place of H is often rough, above all where it was found with X-rays, which hardly see H and put it too near the atom that it is bonded to.", "Measured: volume 9.85 Å³/atom (296 K, diffraction)."], "structure": {"cell": {"a": 7.206, "b": 5.819, "c": 9.674, "beta": 108.26}, "sites": [["C", "2e", 0.1518, 0.25, 0.2389], ["C", "2e", 0.1755, 0.25, 0.4708], ["C", "2e", 0.7651, 0.25, 0.1557], ["H", "2e", 0.4906, 0.25, 0.5282], ["H", "2e", 0.4889, 0.25, 0.1592], ["H", "2e", 0.5181, 0.25, -0.0171], ["H", "2e", 0.7739, 0.25, 0.7215], ["H", "2e", 0.8508, 0.25, 0.5884], ["O", "2e", 0.1636, 0.25, 0.8187], ["O", "2e", 0.412, 0.25, 0.7361], ["O", "2e", 0.7315, 0.25, 0.6163], ["O", "2e", 0.7808, 0.25, 0.922], ["N", "2e", 0.0463, 0.25, 0.3338], ["N", "2e", 0.0665, 0.25, 0.0937], ["N", "2e", 0.1045, 0.25, 0.5829], ["N", "2e", 0.2335, 0.25, 0.716], ["N", "2e", 0.3406, 0.25, 0.3082], ["N", "2e", 0.3522, 0.25, 0.4505], ["N", "2e", 0.5746, 0.25, 0.0932], ["N", "2e", 0.8492, 0.25, 0.2964], ["N", "2e", 0.8783, 0.25, 0.0523]], "relaxed_in": "r²SCAN+rVV10", "before_relaxation": {"source": "a measured one from the Crystallography Open Database", "space_group": "P2_1/m", "cell": {"a": 7.314, "b": 6.126, "c": 9.725, "beta": 108.36}, "sites": [["C", "2e", 0.1443, 0.25, 0.2365], ["C", "2e", 0.171, 0.25, 0.4679], ["C", "2e", 0.7631, 0.25, 0.1548], ["H", "2e", 0.4506, 0.25, 0.5154], ["H", "2e", 0.4993, 0.25, 0.147], ["H", "2e", 0.5248, 0.25, 0.0009], ["H", "2e", 0.743, 0.25, 0.6977], ["H", "2e", 0.83, 0.25, 0.599], ["O", "2e", 0.171, 0.25, 0.8157], ["O", "2e", 0.4068, 0.25, 0.7279], ["O", "2e", 0.7232, 0.25, 0.61], ["O", "2e", 0.7739, 0.25, 0.9226], ["N", "2e", 0.0435, 0.25, 0.3309], ["N", "2e", 0.0575, 0.25, 0.0909], ["N", "2e", 0.1011, 0.25, 0.5797], ["N", "2e", 0.2332, 0.25, 0.7113], ["N", "2e", 0.3306, 0.25, 0.3034], ["N", "2e", 0.343, 0.25, 0.4461], ["N", "2e", 0.5736, 0.25, 0.0938], ["N", "2e", 0.8455, 0.25, 0.2943], ["N", "2e", 0.8718, 0.25, 0.0525]]}}, "notes_on_the_results": {"notes": ["DFT reaches this structure both by itself and after a learned potential has taken the relaxation's first steps. No distortion of lower symmetry was looked for, except any that an order of spins or orbitals brings, so the crystal may be unstable against one.", "Its volume ends 7% smaller than in the measured structure from which it began. The calculation leaves out thermal and zero-point expansion.", "The strongest bonds, judged by their lengths, form separate C₃H₃O₃N₉ and H₂O groups, and the shortest contact between those is H–O at 1.68 Å. Between atoms other than H it is O–N at 2.70 Å.", "The relaxed crystal is itself among the listed phases, and the Materials Project or the COD lists a sample in its space group.", "No moments survive from a start with parallel spins.", "The band gap is indirect, from the zone-boundary point k = (0.5, 0, −0.5) to a point near k = (0.13, 0, −0.34). The least direct gap lies at the zone-boundary point k = (0.5, 0, −0.5). Here k is in the reciprocal axes of the conventional cell.", "In our tests on crystals of molecules, so narrow a gap in r²SCAN+rVV10 was typically 25 to 40% narrower than HSE06's, which may itself be too narrow."]}, "run_times": {"relaxation_and_ground_state": ["The learned potential PET-MAD, first guess at the structure, which DFT may not use (42 atoms): 19 s on 4 vCPUs (AMD EPYC).", "r²SCAN+rVV10 single point, 2 runs (42 atoms, 24 k-points, spin-polarised): 10 to 11 s each on 16 vCPUs (AMD EPYC).", "r²SCAN+rVV10 relaxation, 4 runs (42 atoms): from 10 s (18 k-points, 3 steps) to 23 s (24 k-points, 14 steps) on 16 vCPUs (AMD EPYC), summing to 60 s.", "r²SCAN+rVV10 single point with band energies, 2 runs (42 atoms, 24 k-points): 8 s (bands at 15 k-points) and 14 s (bands at 71 k-points) on 16 vCPUs.", "Together these used 29 vCPU-minutes."]}}